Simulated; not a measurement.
{"formula": "PtP2S6", "space_group": "C2", "property": "infrared spectrum", "method": {"name": "r²SCAN+rVV10, from the harmonic vibrations at Γ and the Born charges, with the response to a field in r²SCAN", "program": "dft", "known_error": "In our tests of r²SCAN on 200 measured infrared and Raman lines of 41 crystals, half of the frequencies were within 1.6% and nine in ten within 7%, soft ones worst, but no intensity was compared with a measurement."}, "notes": ["By symmetry, the optical modes are 12A + 12B, seen in both Raman and infrared spectra.", "Only a few kinds of bond are examined in naming a mode's motion, so it may also stretch others.", "The lines are at their harmonic, transverse frequencies. Stability away from Γ wasn't calculated. Intensities are areas, averaged over directions and for a mole of the formula as it's written. A relative one has the largest as 100. Brackets give the direction of the field that is absorbed. Only the main shares of the kinetic energy are given.", "The values leave out spin–orbit coupling.", "The remaining notes are on the crystal's structure and ground state.", "The gap in r²SCAN+rVV10 is typically 20 to 30% too narrow, by our tests."], "caution": "Some of these results are doubtful; see the notes after them.", "values": {"infrared_active_lines": 24, "strongest_line_cm-1": 584, "its_intensity_km_per_mol": 431, "total_intensity_km_per_mol": 1866, "highest_polar_longitudinal_frequency_cm-1": 601, "lines": [{"frequency_cm-1": 107, "symmetry": "B (⊥ b)", "relative_intensity": 1, "raman_active": true, "kinetic_energy": "S 94%"}, {"frequency_cm-1": 111, "symmetry": "A (∥ b)", "relative_intensity": 2, "raman_active": true, "kinetic_energy": "S 94%"}, {"frequency_cm-1": 144, "symmetry": "B (⊥ b)", "relative_intensity": 0, "raman_active": true, "kinetic_energy": "S 66%, Pt 28%"}, {"frequency_cm-1": 156, "symmetry": "B (⊥ b)", "relative_intensity": 0, "raman_active": true, "kinetic_energy": "S 91%"}, {"frequency_cm-1": 160, "symmetry": "A (∥ b)", "relative_intensity": 0, "raman_active": true, "kinetic_energy": "S 92%"}, {"frequency_cm-1": 176, "symmetry": "B (⊥ b)", "relative_intensity": 0, "raman_active": true, "kinetic_energy": "P 47%, S 41%"}, {"frequency_cm-1": 177, "symmetry": "A (∥ b)", "relative_intensity": 0, "raman_active": true, "kinetic_energy": "S 100%"}, {"frequency_cm-1": 192, "symmetry": "B (⊥ b)", "relative_intensity": 4, "raman_active": true, "kinetic_energy": "Pt 46%, S 33%, P 22%"}, {"frequency_cm-1": 193, "symmetry": "A (∥ b)", "relative_intensity": 4, "raman_active": true, "kinetic_energy": "Pt 45%, S 33%, P 22%"}, {"frequency_cm-1": 222, "symmetry": "B (⊥ b)", "relative_intensity": 0, "raman_active": true, "kinetic_energy": "S 72%, P 28%"}, {"frequency_cm-1": 223, "symmetry": "A (∥ b)", "relative_intensity": 1, "raman_active": true, "kinetic_energy": "S 73%, P 27%"}, {"frequency_cm-1": 297, "symmetry": "A (∥ b)", "relative_intensity": 38, "raman_active": true, "kinetic_energy": "S 90%"}, {"frequency_cm-1": 297, "symmetry": "B (⊥ b)", "relative_intensity": 42, "raman_active": true, "kinetic_energy": "S 90%"}, {"frequency_cm-1": 311, "symmetry": "B (⊥ b)", "relative_intensity": 4, "raman_active": true, "kinetic_energy": "S 93%"}, {"frequency_cm-1": 312, "symmetry": "A (∥ b)", "relative_intensity": 6, "raman_active": true, "kinetic_energy": "S 93%"}, {"frequency_cm-1": 313, "symmetry": "A (∥ b)", "relative_intensity": 0, "raman_active": true, "kinetic_energy": "S 96%"}, {"frequency_cm-1": 320, "symmetry": "B (⊥ b)", "relative_intensity": 7, "raman_active": true, "kinetic_energy": "S 77%"}, {"frequency_cm-1": 382, "symmetry": "A (∥ b)", "relative_intensity": 0, "raman_active": true, "kinetic_energy": "S 89%"}, {"frequency_cm-1": 439, "symmetry": "B (⊥ b)", "relative_intensity": 0, "raman_active": true, "kinetic_energy": "S 75%, P 25%", "motion": "stretches P–S"}, {"frequency_cm-1": 558, "symmetry": "A (∥ b)", "relative_intensity": 68, "raman_active": true, "kinetic_energy": "P 60%, S 40%", "motion": "stretches P–S"}, {"frequency_cm-1": 560, "symmetry": "B (⊥ b)", "relative_intensity": 64, "raman_active": true, "kinetic_energy": "P 60%, S 40%", "motion": "stretches P–S"}, {"frequency_cm-1": 583, "symmetry": "A (∥ b)", "relative_intensity": 1, "raman_active": true, "kinetic_energy": "P 84%, S 16%", "motion": "stretches P–P"}, {"frequency_cm-1": 584, "symmetry": "B (⊥ b)", "relative_intensity": 100, "raman_active": true, "kinetic_energy": "P 58%, S 42%", "motion": "stretches P–S"}, {"frequency_cm-1": 590, "symmetry": "A (∥ b)", "relative_intensity": 87, "raman_active": true, "kinetic_energy": "P 58%, S 42%", "motion": "stretches P–S"}]}, "structure": {"cell": {"a": 5.784, "b": 10.016, "c": 6.705, "beta": 106.22}, "sites": [["Pt", "2a", 0, 0, 0], ["P", "4c", 0.0548, 0.6667, 0.1679], ["S", "4c", 0.2378, 0.8411, 0.2447], ["S", "4c", 0.2372, 0.1596, 0.2427], ["S", "4c", 0.2398, -0.0002, 0.7568]], "relaxed_in": "r²SCAN+rVV10", "starting_structure": "a calculated one from the Alexandria database"}, "ground_state": {"method": "r²SCAN+rVV10", "program": "dft", "energy_above_hull_meV_per_atom": 8, "magnetic_order": "none"}, "notes_on_the_results": {"notes": ["The second strongest line, at 590 cm⁻¹, is 87% as strong as the strongest, so a small error could make them change places.", "The Born charges, as means over directions and each element's atoms, are 0.47 for Pt, 1.88 for P and −0.71 for S. A line's dipole needn't follow from the mean Born charges, since their principal values run from 0.42 to 2.65 for P and from −1.69 to 0.19 for S."]}, "run_times": {"this_property": ["r²SCAN+rVV10 finite-difference Γ-point phonons with their ground state (9 atoms, 108 k-points): 83 s on 16 vCPUs (AMD EPYC).", "r²SCAN DFPT permittivity and Born charges with their ground state (9 atoms, 108 k-points, further k-points of its own for the field's response): 27 s on 16 vCPUs (AMD EPYC).", "Together these used 29 vCPU-minutes."]}}